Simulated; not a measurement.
{"fragment": "H", "formula": "H", "covered_by": "Al*, 23 in the cell, or 15.7 a nm²", "face": "θ-CuAl₂(001)", "about": "Part of a network of reactions for the thermal atomic layer deposition of CuAl2 on itself. The slab was cut from the crystal at rev-vdW-DF2's lattice (a = 6.044, c = 4.870 Å), and is 7.1 Å thick, with its lowest 55% of atoms held and Al outermost. In rev-vdW-DF2 it had the lowest surface energy of 29 endings of 9 low-index faces that aren't polar, each in its smallest cell, at chemical potentials midway between those of the film's equilibria with its two neighbouring solids. In rev-vdW-DF2's tests of this slab with Cl, CO and an adatom, a finer k-mesh than the energies' moved an energy of adsorption by up to 0.07 eV (5.8%), a wider cell (where the site was the same) by 0.02 eV (1.8%), and more held layers by 0.10 eV (8.0%), where the percentages are of those energies' mean size. The film is taken to be this form of the crystal, though it may grow in another, or be amorphous.", "method": "Plane-wave PAW DFT in our DFT code. rev-vdW-DF2 made the structures and vibrations, from starts that learned potentials proposed, and r²SCAN+rVV10, optB88-vdW and RPBE are single points on those structures. optB88-vdW is close kin to rev-vdW-DF2, so their agreement shows little. RPBE has no dispersion, so it binds large fragments too weakly, to the slab and to each other. A star marks what is adsorbed. Energies are electronic, with no zero-point energy unless they say so. PET-MAD ran with D3 dispersion. The slab is Al64Cu24, with its lowest 48 atoms held, in a cell of 1.46 nm² by 25 Å, with a dipole correction. Its k-mesh is 3×3 for structures and 3×3 for energies, which are extrapolated from a Gaussian smearing of 0.2 eV. Each energy had a search for lower electronic states. rev-vdW-DF2's also tested for a magnet, and the other methods have spin only where it found one. In a bond or a structure the slab's atoms are marked (s) and the layer's (l), and z is from the slab's highest atom under the layer alone. Atoms count as bonded within 1.22 times the sum of their covalent radii plus 0.1 Å, and hollows of different stacking aren't told apart. Wavenumbers are with the slab held still, so by the reduced mass the stretch of a bond to one of its atoms is too low, by up to about half where that atom is much the lighter. The layer is held still too, so the stretch of a heavy atom's bond to one of its light atoms can be several times too low. The layer serves as the surface. Its atoms stay near their places in the lowest arrangement found in which all touch the slab, and none of the slab's moves by over about 1.8 Å. Each energy is taken against that layer alone. Whatever the equation names is added to the whole layer. Whether such a layer would form, or last at a process's temperature, isn't tested here.", "the_layer_alone_in_rev-vdW-DF2": {"copies_by_their_bonds": {"Al to 4 Al and 1 Cu": 7, "Al to 1 Al": 6, "Al to 2 Al": 5, "Al to 3 Al": 3, "no bond to the slab": 2}, "contacts_of_bonding_length_between_copies": {"Al–Al": 59}}, "known_errors": ["Against 9 binding energies of H, O and small molecules on Ru, Rh and Ir, derived from measurements, the mean absolute error was 0.33 eV (29% of the mean size) in rev-vdW-DF2, 0.49 (43%) in r²SCAN+rVV10, 0.33 (29%) in optB88-vdW and 0.29 (25%) in RPBE. In rev-vdW-DF2, all of them were too strong. RPBE's error is mostly that of NH₃ and two alkanes, which it binds too weakly or not at all. In rev-vdW-DF2, 7 differences between them of over 0.2 eV (0.61 on average) were 25% off, and 100% had the right sign. So rev-vdW-DF2 missed our pass mark (0.2 eV and 25%, with differences under 50% off and 85% right in sign). Trends between faces are barely tested. No measured case had a halogen, a precursor or a large ligand, or was on Mo or a compound.", "That check is of clean faces. Among spectators only two values were checked, water's binding among O on Ru and CO's barrier to burning among O on Rh (with 0.44 of a layer, against the measured 0.5), and the mean absolute error was 0.18 eV (20% of the mean size) in rev-vdW-DF2, 0.33 (37%) in r²SCAN+rVV10, 0.18 (21%) in optB88-vdW and 0.27 (30%) in RPBE. These are too few for a pass.", "A lower arrangement may exist. A fragment that is no step's reactant has seldom had such a start.", "Of 161 random states and tops on covered faces, a search twice as long from another seed found one lower by over 0.1 eV for 29 (18%), by 1.12 eV at most, and only a higher one for 25. It found one for 1 of the 2 that had none.", "In 14 random cases with no spin in the narrower cells, VASP's r²SCAN+rVV10 gave the saddles' heights over their two ends within 0.008 eV of this program's on average (1.0% of their mean size), and 0.04 eV at worst."], "search": "The learned potential PET-MAD relaxed 32 starts. Another learned potential relaxed the lowest again, with more starts. DFT relaxed 5 of the proposed structures.", "reaction": "0.5 H2(g) → H*", "its_energy_eV": {"covered": {"rev-vdW-DF2": -0.08, "r²SCAN+rVV10": -0.13, "optB88-vdW": -0.12, "RPBE": -0.06, "range": "0.07 eV, of values near zero (0.05 eV without RPBE)", "signs": "agree"}, "clean": {"rev-vdW-DF2": -0.09, "r²SCAN+rVV10": -0.07, "optB88-vdW": -0.14, "RPBE": -0.03}}, "rise_from_the_clean_face_eV": {"rev-vdW-DF2": 0.01, "r²SCAN+rVV10": -0.06, "optB88-vdW": 0.02, "RPBE": -0.03, "range": "0.08 eV, of values near zero (0.08 eV without RPBE)", "signs": "too near zero to tell"}, "in_rev-vdW-DF2": {"bonded": "H to 1 Al", "bonded_on_the_clean_face": "H to 1 Al", "bonds_to_the_slab_Å": {"H1–Al(l)": [1.6]}, "bader_charge_e": -0.68, "work_function_eV": {"the_layer_alone": 4.32, "with_it": 4.49}, "wavenumbers_cm-1": "330 370 1763", "structure_Å": "H1 0.00 0.00 4.98; Al(l) 0.00 0.18 3.38"}, "run_times": ["a search for a fragment's layers with the learned potential PET-MAD (116 atoms): 3,541 s on 16 vCPUs (AMD EPYC).", "anneals by molecular dynamics, and relaxations with a learned potential, and not DFT (111 atoms): 121 s on one shared H100.", "relaxations with a learned potential, and not DFT, 2 runs (111 to 112 atoms): 2 to 8 s each on one shared H100.", "rev-vdW-DF2 relaxation of a slab in our DFT code, 13 runs (111 to 112 atoms): 81 to 360 s each on 16 vCPUs (AMD EPYC, Intel Xeon).", "rev-vdW-DF2 single point on a slab in our DFT code, with a search for lower electronic states, 4 runs (111 to 112 atoms): 129 to 788 s each on 16 vCPUs (AMD EPYC, Intel Xeon).", "a search for a fragment's poses with the learned potential PET-MAD (112 atoms): 301 s on 16 vCPUs (Intel Xeon).", "r²SCAN+rVV10 single point on a slab in our DFT code, with a search for lower electronic states, 2 runs (111 to 112 atoms): 148 to 188 s each on 16 vCPUs (AMD EPYC, Intel Xeon).", "optB88-vdW single point on a slab in our DFT code, with a search for lower electronic states, 2 runs (111 to 112 atoms): 54 to 70 s each on 16 vCPUs (AMD EPYC).", "RPBE single point on a slab in our DFT code, with a search for lower electronic states, 2 runs (111 to 112 atoms): 45 to 129 s each on 16 vCPUs (AMD EPYC, Intel Xeon).", "rev-vdW-DF2 force constants of an adsorbate by finite differences in our DFT code (112 atoms): 213 s on 16 vCPUs (AMD EPYC)."]}